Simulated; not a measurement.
{"formula": "Y3Mg3IrPdCu", "space_group": "P-6", "property": "Mössbauer parameters", "of": {"nucleus": "193Ir"}, "method": {"name": "r²SCAN", "program": "dft", "known_error": "These runs use's own PAW data, which differ from the ground state's."}, "notes": ["Spin–orbit coupling is left out, which can move the gradients at and beside Ir. In our tests it moved some heavy elements' by next to nothing, and Bi's in Bi₂Se₃ by over half."], "values": {"sites": {"Ir": {"isomer_shift_mm_per_s": 2.19, "quadrupole_splitting_mm_per_s": 3.66, "Vzz_1e21_V_per_m2": 23.7, "asymmetry": 0, "Vzz_axis": "along c"}}}, "structure": {"cell": {"a": 7.451, "c": 3.95}, "sites": [["Y", "3j", 0.0747, 0.3193, 0], ["Mg", "3k", 0.4224, 0.3335, 0.5], ["Ir", "1b", 0, 0, 0.5], ["Pd", "1d", "1/3", "2/3", 0.5], ["Cu", "1e", "2/3", "1/3", 0]], "relaxed_in": "r²SCAN", "starting_structure": "a calculated one from the Open Quantum Materials Database"}, "ground_state": {"method": "r²SCAN", "program": "dft", "energy_above_hull_meV_per_atom": 0, "magnetic_order": "none"}, "notes_on_the_results": {"notes": ["The parameters are for atoms at rest. Velocities are for the γ ray of 73 keV. The splitting has the sign of eQVzz, for the ground level's tabulated quadrupole moment Q of +751 mb (Stone, IAEA, INDC(NDS)-0833, 2021).", "By Löwdin's projections in the DFT code, Ir's d orbitals hold 8.32 electrons, and dxy + dx²−y² − (dxz + dyz)/2 − dz² is +0.05, with z along the axis of Vzz. These counts move charge from anions to cations, so they compare only between sites with like neighbours, and to about 0.03 electron. A positive imbalance makes Vzz more positive, but uneven p orbitals, which aren't counted, often outweigh it.", "The isomer shift is against Ir metal, from the density at the nucleus by a straight line that is fitted to the measured shifts of 7 sites. So few sites make the known error itself unsure, and five of them are complex ions, which we calculated in salts of our own choice."]}, "run_times": {"this_property": ["r²SCAN single point with electric field gradients (9 atoms, 2,541 k-points): 3.1 min on 4 vCPUs (Intel Xeon).", "r²SCAN single point with electric field gradients on a coarser k-mesh as a check (9 atoms, 1,200 k-points): 2.8 min on 4 vCPUs (Intel Xeon).", "r²SCAN single point (9 atoms, 588 k-points): 36 s on 4 vCPUs (AMD EPYC).", "Together these used 26 vCPU-minutes."]}}